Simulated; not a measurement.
{"material": "A free film of monoclinic (P2₁/c) Hf0.5Zr0.5O2 with (100) faces, 6 layers of cations thick, at its crystal's own lattice, with 2 × (O replaced by NH) on each face of the cell", "series": ["A free film of monoclinic (P2₁/c) Hf0.5Zr0.5O2 with (100) faces, 6 layers of cations thick, at its crystal's own lattice, with both faces ended alike. What changes is the ending.", "A free film of Hf0.5Zr0.5O2 with faces that come from the fluorite cube's {100}, 6 layers of cations thick, at its crystal's own lattice, with 2 × (O replaced by NH) on each face of the cell. What changes is the phase and its face.", "A free film of a compound in the phase monoclinic (P2₁/c) with (100) faces, 6 layers of cations thick, at its crystal's own lattice, with 2 × (O replaced by NH) on each face of the cell. What changes is the compound.", "A free film of monoclinic (P2₁/c) Hf0.5Zr0.5O2 with (100) faces, 6 layers of cations thick, at its crystal's own lattice, with n × (O replaced by NH) on each face of the cell. What changes is the number n."], "method": "Plane-wave PAW DFT in VASP 6.6.1, with static nuclei and a 600 eV cutoff, on a neutral periodic film of Hf6Zr6O20N4H4 with 14 Å of vacuum and a dipole correction. It was cut from the crystal's r²SCAN+rVV10 structure (indexed on a cell of 5.107, 5.209 and 5.268 Å at 90.0°, 99.2° and 90.0°), with a face of 5.209 × 5.268 Å at 90.0°. Hf and Zr fill alternate planes, which cross the film. Energies are on a 2×2 k-mesh that is shifted off Γ. Levels are on a 2×2 one with Γ, which can miss a band's edge, and so are HSE06's energies, as differences from r²SCAN+rVV10's. One-shot HSE06 is HSE06's energy and levels on r²SCAN+rVV10's orbitals, without self-consistency. There is no vibrational energy, substrate or electrode. The learned potential PET-MAD, with an electrostatic term of ours, relaxed 519 arrangements of a face on 1 cut of the crystal, with the inside held, and then 45 whole films. It also relaxed 9 starts made from the forms that like films take at another thickness or strain, in a smaller cell or in a like compound, or from its own with Hf and Zr exchanged. With steps from PET-MAD, r²SCAN+rVV10 relaxed 3 structures, and this is the lowest that keeps the phase. The others ended +0.04 and +0.09 eV from it. No larger cell was searched, and no other phase unless this film or a like one fell into it. Every atom was free, with no symmetry. The other functionals' values are single points on that structure and on its crystal's. By our own marks, a film keeps its phase if at most a twentieth of its middle layers' bonds break, as few are new, and as vectors they lie within 0.42 Å of the crystal's on average. A bond that moves by over 1.2 Å counts as broken.", "known_errors": ["We have no measured energy for this sort of ending.", "The crystals' ionisation energies in HSE06, one-shot or self-consistent, against 9 from photoemission on oxides and GaN: 7% off on average (our mark is 10%), and 3 are too large in size; the changes between them are 71% off (mark 50%), and 24 of 27 go the right way. This missed our marks.", "A search with twice the effort, from another seed, found a lower form, by over 0.02 J/m², in 3 of 34 films with an ending or moved ions that keep their phase. The largest gain was 0.09 J/m², or 8% of their mean surface energy.", "The records give the forms so found, but a film with no such start may have missed as much.", "With hydrogen on the faces, the levels depend on which of several nearly tied arrangements is lowest. In 33 of our first 94 watered films with several forms, those within 0.1 eV of each other differed by over 0.5 eV in the vacuum's step, and by up to 1.9 eV, or 30% of an ionisation energy.", "In PBEsol, Quantum ESPRESSO's energies for each area differ from VASP's by 1.1% on average, in 82 of our bare films.", "On average over the 306 of our bare Hf0.5Zr0.5O2 films that had both, one-shot HSE06 differs from self-consistent HSE06 by 0.2% in the energy for each area, +0.05 eV (+0.6%) in the ionisation energy and +0.13 eV (+2.4%) in the gap."], "thickness_at_the_crystal's_density_nm": 1.51, "r²SCAN+rVV10_phase": "Of the 40 bonds that its middle has as cut, it has broken 0, and it has made 0 new. As vectors they lie 0.03 Å from the crystal's. The coordination there is 6.8. So it keeps its phase.", "energies": {"about": "The film's energy over that of its crystal and the gases, for the area of its two faces, so it's their mean. The cell takes up 4 NH3 and gives off 4 H2O, as free molecules at 0 K.", "surface_energy_J_per_m2": {"r²SCAN+rVV10": 3.075, "r²SCAN": 2.887, "PBEsol": 2.585, "LDA": 2.784, "one-shot HSE06": 2.649, "HSE06": 2.646, "spread_as_percent_of_the_main_value": 16}, "the_compound's_usual_phase": "monoclinic (P2₁/c)", "the_film's_energy_over_that_phase's_crystal_and_the_gases_meV_per_cation": {"r²SCAN+rVV10": 877.9, "r²SCAN": 824.1, "PBEsol": 738.0, "LDA": 794.6, "one-shot HSE06": 756.2, "HSE06": 755.3}, "coverage": "7.29 × (O replaced by NH) per nm²", "energy_of_the_change_from_the_bare_film_eV": {"for": "each (O replaced by NH)", "r²SCAN+rVV10": 0.866, "r²SCAN": 0.9, "PBEsol": 0.761, "LDA": 0.742, "one-shot HSE06": 0.798, "HSE06": 0.797, "methods_agree_on_the_sign": "yes"}}, "r²SCAN+rVV10_stress": {"about": "The film's stress beyond its crystal's, as the mean of its two faces. It's positive where a face would shrink, and x is along the cell's first axis.", "surface_stress_N_per_m": {"xx": -0.72, "yy": -1.49, "xy": 0.0}}, "levels_eV": {"the_top's_vacuum_over_the_bottom's": {"r²SCAN+rVV10": 0.0, "r²SCAN": 0.0, "PBEsol": 0.0, "LDA": 0.0, "HSE06": 0.0}, "about_the_edges": "Against the vacuum beside each face. The film's own edges are its last filled and first empty levels, wherever in the film they lie. The crystal's edges are those of the bulk, placed by the mean potential at the middle layers' cations, so they leave out surface states and confinement.", "the_film's_own_edges": {"r²SCAN+rVV10": {"top": {"ionisation_energy": 5.78, "electron_affinity": 1.84}, "bottom": {"ionisation_energy": 5.77, "electron_affinity": 1.83}, "gap": 3.94}, "one-shot HSE06": {"top": {"ionisation_energy": 6.41, "electron_affinity": 1.47}, "bottom": {"ionisation_energy": 6.41, "electron_affinity": 1.47}, "gap": 4.94}, "HSE06": {"top": {"ionisation_energy": 6.38, "electron_affinity": 1.51}, "bottom": {"ionisation_energy": 6.37, "electron_affinity": 1.51}, "gap": 4.87}}, "the_crystal's_edges": {"r²SCAN+rVV10": {"top": {"ionisation_energy": 6.15, "electron_affinity": 1.88}, "bottom": {"ionisation_energy": 6.15, "electron_affinity": 1.88}, "gap": 4.27}, "one-shot HSE06": {"top": {"ionisation_energy": 6.88, "electron_affinity": 1.43}, "bottom": {"ionisation_energy": 6.88, "electron_affinity": 1.43}, "gap": 5.45}, "HSE06": {"top": {"ionisation_energy": 6.81, "electron_affinity": 1.46}, "bottom": {"ionisation_energy": 6.81, "electron_affinity": 1.46}, "gap": 5.35}}, "change_in_the_crystal's_ionisation_energy_from_the_bare_film_as_the_faces'_mean": {"r²SCAN+rVV10": -1.68, "one-shot HSE06": -1.68, "HSE06": -1.76, "methods_agree_on_the_sign": "yes"}}, "r²SCAN+rVV10_structure": {"about": "Coordinations are Hoppe's effective ones, with their weighted bond lengths. An anion's charge is Bader's, with its hydrogens'. A face's anions are those down to 1.2 Å under its outer layer of cations.", "space_group_within_0.05_A": "P2_1", "its_cut_leaves_two_like_faces": true, "the_crystal": {"coordination": 6.7, "bond_A": 2.134, "bader_charge_e": 2.66, "anions": ["4 O on 3 cations at 2.09 Å, -1.31 e", "4 O on 4 cations at 2.20 Å, -1.36 e"]}, "layers_of_cations_from_the_top": {"coordination": [5.7, 6.6, 6.8, 6.8, 6.6, 5.7], "bond_A": [2.119, 2.14, 2.136, 2.136, 2.14, 2.118], "bader_charge_e": [2.51, 2.62, 2.66, 2.66, 2.62, 2.51]}, "spacings_between_them_A": [2.122, 2.782, 2.246, 2.782, 2.122], "their_changes_from_the_crystal's_percent": [-5.7, -0.3, -0.2, -0.3, -5.7], "each_face's_anions_and_any_foreign_ones_inside": {"top": ["1 NH2 on 2 cations at 2.27 Å, -0.61 e", "1 O on 2 cations at 2.01 Å, -1.28 e", "2 O on 4 cations at 2.23 Å, -1.38 e"], "bottom": ["1 NH2 on 2 cations at 2.27 Å, -0.61 e", "1 O on 2 cations at 2.01 Å, -1.28 e", "2 O on 4 cations at 2.23 Å, -1.38 e"], "inside": ["2 N on 4 cations at 2.12 Å, -1.66 e"]}, "cell_A": [[5.209, 0.0, 0.0], [0.0, 5.268, 0.0], [0.0, 0.0, 30.4]], "fractional_positions": {"H": "0.8158 0.3711 0.7698; 0.6525 0.6388 0.7671; 0.1515 0.1569 0.2331; 0.3150 0.4243 0.2302", "N": "0.7346 0.4989 0.7490; 0.7638 0.4912 0.6578; 0.2637 0.3053 0.3424; 0.2338 0.2972 0.2511", "O": "0.7559 0.0012 0.7362; 0.2574 0.5013 0.6801; 0.2541 0.0052 0.6767; 0.7439 0.9931 0.6528; 0.1490 0.8937 0.5964; 0.3459 0.3944 0.5957; 0.8477 0.2542 0.5701; 0.6490 0.7512 0.5692; 0.2620 0.1614 0.5091; 0.2433 0.6565 0.5089; 0.7432 0.1403 0.4912; 0.7620 0.6354 0.4910; 0.1488 0.0455 0.4310; 0.3475 0.5426 0.4300; 0.8459 0.4023 0.4044; 0.6490 0.9030 0.4037; 0.2438 0.8035 0.3473; 0.7541 0.7914 0.3234; 0.7573 0.2952 0.3200; 0.2562 0.7949 0.2639", "Zr": "0.9455 0.7505 0.6987; 0.4630 0.7334 0.6285; 0.9614 0.9055 0.5374; 0.4613 0.8913 0.4628; 0.9628 0.0631 0.3716; 0.4453 0.0460 0.3015", "Hf": "0.5615 0.2455 0.6980; 0.0429 0.2439 0.6285; 0.5440 0.4063 0.5366; 0.0440 0.3905 0.4635; 0.5428 0.5527 0.3716; 0.0614 0.5510 0.3022"}}, "run_times": ["a crystal's r²SCAN+rVV10 relaxation in VASP, with steps from PET-MAD (12 atoms): 255 s on 16 vCPUs (AMD EPYC).", "a search of the faces with the learned potential PET-MAD, 5 runs (36 to 40 atoms): 131 to 212 s each on 16 vCPUs (AMD EPYC, Intel Xeon).", "a film's r²SCAN+rVV10 relaxation in VASP, with steps from PET-MAD, 6 runs (36 to 40 atoms): 414 to 2,202 s each on 16 vCPUs (AMD EPYC, Intel Xeon).", "relaxations with the learned potential PET-MAD, 4 runs (36 to 40 atoms): 20 to 38 s each on 8 vCPUs (AMD EPYC, Intel Xeon).", "a film's single points in VASP, in r²SCAN+rVV10, r²SCAN, PBEsol and the LDA, with Bader's charges by critic2, 2 runs (36 to 40 atoms): 462 to 839 s each on 16 vCPUs (AMD EPYC, Intel Xeon).", "a film's one-shot HSE06 single point in VASP, after one in r²SCAN+rVV10, 2 runs (36 to 40 atoms): 445 to 462 s each on 16 vCPUs (AMD EPYC).", "a film's HSE06 single point in VASP, after one in r²SCAN+rVV10, 2 runs (36 to 40 atoms): 2,307 to 2,430 s each on 32 vCPUs (AMD EPYC, Intel Xeon).", "a crystal's single points in VASP, in r²SCAN+rVV10, r²SCAN, PBEsol and the LDA, with Bader's charges by critic2 (12 atoms): 189 s on 8 vCPUs (AMD EPYC).", "a crystal's one-shot HSE06 single point in VASP, after one in r²SCAN+rVV10, 2 runs (12 atoms): 116 to 210 s each on 8 vCPUs (AMD EPYC).", "a crystal's HSE06 single point in VASP, after one in r²SCAN+rVV10 (12 atoms): 523 s on 16 vCPUs (Intel Xeon).", "a crystal's single points in VASP, in r²SCAN+rVV10, r²SCAN, PBEsol and the LDA, with Bader's charges by critic2 (12 atoms): 322 s on 16 vCPUs (AMD EPYC).", "a crystal's HSE06 single point in VASP, after one in r²SCAN+rVV10 (12 atoms): 929 s on 32 vCPUs (AMD EPYC).", "a molecule's r²SCAN+rVV10 relaxation in VASP, and its single points in the other functionals, 2 runs (3 to 4 atoms): 344 to 457 s each on 16 vCPUs (AMD EPYC, Intel Xeon)."]}